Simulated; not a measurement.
{"formula": "VNi4Ru", "space_group": "Cmcm", "property": "Mössbauer parameters", "of": {"nucleus": "99Ru"}, "method": {"name": "r²SCAN", "program": "dft", "known_error": "In our tests its isomer shifts missed 11 measured ones by 0.06 mm/s on average, of a range of 1.9."}, "notes": ["The parameters are for atoms at rest. Velocities are for the γ ray of 89.4 keV. The coupling is eQVzz, for the excited level's tabulated quadrupole moment Q of +231 mb (Stone, IAEA, INDC(NDS)-0833, 2021).", "The isomer shift is against Ru metal, from the density at the nucleus by a straight line that is fitted to the measured shifts of 11 sites. Four of those are complex ions, which we calculated in salts of our own choice. We haven't compared this nucleus's calculated couplings with measured ones."], "values": {"sites": {"Ru": {"isomer_shift_mm_per_s": 0.03, "quadrupole_coupling_mm_per_s": 0.3, "Vzz_1e21_V_per_m2": 3.82, "asymmetry": 0.19, "Vzz_axis": "along a (towards a neighbouring V)"}}}, "structure": {"cell": {"a": 4.856, "b": 13.905, "c": 4.008}, "sites": [["V", "4c", 0, 0.1238, 0.25], ["Ni", "8g", 0.2485, 0.4586, 0.25], ["Ni", "8g", 0.2501, 0.7921, 0.25], ["Ru", "4c", 0, 0.6259, 0.25]], "relaxed_in": "r²SCAN", "starting_structure": "a calculated one from the Alexandria database"}, "ground_state": {"method": "r²SCAN", "program": "dft", "energy_above_hull_meV_per_atom": 63, "magnetic_order": "none"}, "notes_on_the_results": {"notes": ["By Löwdin's projections, Ru's d orbitals hold 7.42 electrons, and dxy + dx²−y² − (dxz + dyz)/2 − dz² is −0.09, with z along the axis of Vzz. These counts move charge from anions to cations, so they compare only between sites with like neighbours, and to about 0.03 electron. A positive imbalance makes Vzz more positive, but uneven p orbitals, which aren't counted, often outweigh it."]}, "run_times": {"this_property": ["r²SCAN single point with electric field gradients (12 atoms, 1,500 k-points): 30 s on 16 vCPUs (AMD EPYC).", "r²SCAN single point with electric field gradients (12 atoms, 660 k-points): 48 s on 4 vCPUs (AMD EPYC).", "r²SCAN single point (12 atoms, 660 k-points): 75 s on 4 vCPUs (AMD EPYC).", "Together these used 16 vCPU-minutes."]}}